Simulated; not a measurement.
{"material": "amorphous Zr₀.₆Ge₀.₄O₂ on 4H-SiC", "family": "amorphous insulators on GaN and silicon carbide", "design": {"channel": "4H-SiC", "host": "Zr", "guest": "Ge", "share": 0.4, "nitrogen": 0}, "what": "one periodic stack of amorphous Zr₀.₆Ge₀.₄O₂ and 4H-SiC(0001), with two interfaces", "formula": "Zr20C120Ge13H24O78Si120", "method": "Quenched from the melt with the learned potential PET-MAD, and partly relaxed in r²SCAN with the channel's inner planes held. The barriers use this stack's line-up, HSE06 edges for the channel, and dielectric-dependent PBE0 edges for the vibrating glass. The channel is two mirrored halves, whose backs are capped with hydrogen and face each other across a gap.", "check_against_measurements": {"summary": "Barriers for holes were compared with 18 photoemission values from three groups, mostly of simple oxides on GaN. A change of insulator within one group's values was 0.63 eV off, against 1.03 eV for predicting no change, but among the metal oxides alone it was hardly better than predicting no change. Barriers for electrons failed the same check (1.6 eV off, no better than no change), and oxynitrides, the interface's own dipole and the other properties are unchecked.", "properties": {"barrier for holes": {"bar": "missed, with an error in a change of 0.63 eV, where 0.5 was allowed and predicting no change gives 1.03", "least_change_taken_as_resolved": "0.65 eV"}}, "failed": {"barrier for electrons": "an error in a change of 1.63 eV, against a bar of 0.50 and 1.60 for predicting no change"}}, "known_limit": "Against 12 measured cases on GaN and SiC, ten of this method's conduction edges were within about 0.8 eV, as often high as low. MgO's was about 3 eV too low, and that of an oxide of Al and Ti 1.5 eV too high. So a change in the barrier for electrons between insulators was no better than predicting none.", "caveats": ["By our own rule, a cell is partly crystallised if its cations' strongest Bragg peak is over half a perfect crystal's. Glassy ones have 0.15 to 0.4 of it, and some lie between.", "The hybrid's gaps of these glasses can miss those of real films by about 2 eV either way. Silica's is 9.9 eV against a measured 8.9 (Afanas'ev and Stesmans, 2000), and MgO's barriers on GaN are 2.3 eV for holes and 0.1 for electrons, against a measured 1.2 and 2.8 (Supardan and colleagues, 2019)."], "quench_ps": 13.8, "partly_crystallised": false, "strongest_bragg_peak_of_the_cations": 0.353, "barriers_ev": {"electrons": 0.322, "holes": 2.663}, "r2scan_gap_at_one_k_point_ev": 2.875, "largest_force_left_ev_angstrom": 0.065, "structure_from_learned_potential": {"lattice_angstrom": [[9.228, 5.328, 0.0], [-9.228, 5.328, 0.0], [0.0, 0.0, 44.847]], "sites_fractional": [["Si", 0.9976, 0.5065, 0.6124], ["Si", 0.1677, 0.8382, 0.6113], ["Si", 0.9973, 0.9997, 0.6094], ["Si", 0.1644, 0.3385, 0.6118], ["Si", 0.3339, 0.6696, 0.6113], ["Si", 0.3319, 0.1679, 0.6123], ["Si", 0.4995, 0.5018, 0.6112], ["Si", 0.6666, 0.8345, 0.6107], ["Si", 0.4984, 0.002, 0.6119], ["Si", 0.6653, 0.3347, 0.6109], ["Si", 0.8357, 0.6667, 0.6125], ["Si", 0.8328, 0.1675, 0.6109], ["C", 0.1667, 0.6704, 0.5975], ["C", 0.3335, 0.0031, 0.5972], ["C", 0.1656, 0.1694, 0.5982], ["C", 0.3325, 0.502, 0.5973], ["C", 0.5008, 0.8364, 0.5974], ["C", 0.4974, 0.3336, 0.5974], ["C", 0.6684, 0.6682, 0.5979], ["C", 0.8326, 0.0014, 0.5962], ["C", 0.6659, 0.1669, 0.5976], ["C", 0.8311, 0.5008, 0.5969], ["C", 0.0002, 0.8346, 0.597], ["C", 0.9978, 0.3374, 0.5981], ["Si", 0.1665, 0.6673, 0.5554], ["Si", 0.3334, 0.0005, 0.5551], ["Si", 0.1669, 0.1674, 0.5553], ["Si", 0.333, 0.5003, 0.5552], ["Si", 0.5001, 0.834, 0.5552], ["Si", 0.4993, 0.3331, 0.5552], ["Si", 0.6672, 0.6668, 0.5554], ["Si", 0.833, 0.0001, 0.5545], ["Si", 0.6664, 0.1665, 0.5552], ["Si", 0.8329, 0.5002, 0.5552], ["Si", 0.9999, 0.8331, 0.555], ["Si", 0.9995, 0.3344, 0.5554], ["C", 0.1667, 0.5, 0.541], ["C", 0.3333, 0.8333, 0.541], ["C", 0.1667, 1.0, 0.541], ["C", 0.3333, 0.3333, 0.541], ["C", 0.5, 0.6667, 0.541], ["C", 0.5, 0.1667, 0.541], ["C", 0.6667, 0.5, 0.541], ["C", 0.8333, 0.8333, 0.541], ["C", 0.6667, 1.0, 0.541], ["C", 0.8333, 0.3333, 0.541], ["C", 0.0, 0.6667, 0.541], ["C", 0.0, 0.1667, 0.541], ["Si", 0.1667, 0.5, 0.4988], ["Si", 0.3333, 0.8333, 0.4988], ["Si", 0.1667, 1.0, 0.4988], ["Si", 0.3333, 0.3333, 0.4988], ["Si", 0.5, 0.6667, 0.4988], ["Si", 0.5, 0.1667, 0.4988], ["Si", 0.6667, 0.5, 0.4988], ["Si", 0.8333, 0.8333, 0.4988], ["Si", 0.6667, 1.0, 0.4988], ["Si", 0.8333, 0.3333, 0.4988], ["Si", 0.0, 0.6667, 0.4988], ["Si", 0.0, 0.1667, 0.4988], ["C", 0.1667, 0.6667, 0.4847], ["C", 0.3333, 0.0, 0.4847], ["C", 0.1667, 0.1667, 0.4847], ["C", 0.3333, 0.5, 0.4847], ["C", 0.5, 0.8333, 0.4847], ["C", 0.5, 0.3333, 0.4847], ["C", 0.6667, 0.6667, 0.4847], ["C", 0.8333, 0.0, 0.4847], ["C", 0.6667, 0.1667, 0.4847], ["C", 0.8333, 0.5, 0.4847], ["C", 0.0, 0.8333, 0.4847], ["C", 0.0, 0.3333, 0.4847], ["Si", 0.1667, 0.6667, 0.4426], ["Si", 0.3333, 0.0, 0.4426], ["Si", 0.1667, 0.1667, 0.4426], ["Si", 0.3333, 0.5, 0.4426], ["Si", 0.5, 0.8333, 0.4426], ["Si", 0.5, 0.3333, 0.4426], ["Si", 0.6667, 0.6667, 0.4426], ["Si", 0.8333, 0.0, 0.4426], ["Si", 0.6667, 0.1667, 0.4426], ["Si", 0.8333, 0.5, 0.4426], ["Si", 0.0, 0.8333, 0.4426], ["Si", 0.0, 0.3333, 0.4426], ["C", 1.0, 0.5, 0.4287], ["C", 0.1667, 0.8333, 0.4287], ["C", 0.0, 0.0, 0.4287], ["C", 0.1667, 0.3333, 0.4287], ["C", 0.3333, 0.6667, 0.4287], ["C", 0.3333, 0.1667, 0.4287], ["C", 0.5, 0.5, 0.4287], ["C", 0.6667, 0.8333, 0.4287], ["C", 0.5, 1.0, 0.4287], ["C", 0.6667, 0.3333, 0.4287], ["C", 0.8333, 0.6667, 0.4287], ["C", 0.8333, 0.1667, 0.4287], ["Si", 1.0, 0.5, 0.3865], ["Si", 0.1667, 0.8333, 0.3865], ["Si", 0.0, 0.0, 0.3865], ["Si", 0.1667, 0.3333, 0.3865], ["Si", 0.3333, 0.6667, 0.3865], ["Si", 0.3333, 0.1667, 0.3865], ["Si", 0.5, 0.5, 0.3865], ["Si", 0.6667, 0.8333, 0.3865], ["Si", 0.5, 1.0, 0.3865], ["Si", 0.6667, 0.3333, 0.3865], ["Si", 0.8333, 0.6667, 0.3865], ["Si", 0.8333, 0.1667, 0.3865], ["C", 0.1667, 0.6667, 0.3724], ["C", 0.3333, 0.0, 0.3724], ["C", 0.1667, 0.1667, 0.3724], ["C", 0.3333, 0.5, 0.3724], ["C", 0.5, 0.8333, 0.3724], ["C", 0.5, 0.3333, 0.3724], ["C", 0.6667, 0.6667, 0.3724], ["C", 0.8333, 0.0, 0.3724], ["C", 0.6667, 0.1667, 0.3724], ["C", 0.8333, 0.5, 0.3724], ["C", 0.0, 0.8333, 0.3724], ["C", 0.0, 0.3333, 0.3724], ["H", 0.1667, 0.6667, 0.3486], ["H", 0.3333, 0.0, 0.3486], ["H", 0.1667, 0.1667, 0.3486], ["H", 0.3333, 0.5, 0.3486], ["H", 0.5, 0.8333, 0.3486], ["H", 0.5, 0.3333, 0.3486], ["H", 0.6667, 0.6667, 0.3486], ["H", 0.8333, 0.0, 0.3486], ["H", 0.6667, 0.1667, 0.3486], ["H", 0.8333, 0.5, 0.3486], ["H", 0.0, 0.8333, 0.3486], ["H", 0.0, 0.3333, 0.3486], ["Si", 0.0026, 0.503, 0.0005], ["Si", 0.1666, 0.8368, 0.0005], ["Si", 0.0011, 0.0045, 0.0011], ["Si", 0.1683, 0.3366, 0.9991], ["Si", 0.3344, 0.6734, 0.9983], ["Si", 0.3337, 0.1719, 0.9999], ["Si", 0.5049, 0.5046, 0.999], ["Si", 0.6657, 0.8356, 0.9987], ["Si", 0.5, 0.0066, 0.9993], ["Si", 0.6668, 0.3388, 0.9997], ["Si", 0.8327, 0.6697, 0.9997], ["Si", 0.8327, 0.1699, 0.9999], ["C", 0.1689, 0.6704, 0.0142], ["C", 0.3337, 0.0046, 0.0139], ["C", 0.1675, 0.1712, 0.0142], ["C", 0.3366, 0.5053, 0.0123], ["C", 0.5006, 0.838, 0.0129], ["C", 0.5008, 0.338, 0.0141], ["C", 0.6671, 0.6702, 0.0137], ["C", 0.8314, 0.0015, 0.0138], ["C", 0.6664, 0.1716, 0.0137], ["C", 0.8348, 0.504, 0.0136], ["C", 0.9988, 0.8349, 0.014], ["C", 0.0015, 0.3349, 0.0139], ["Si", 0.1675, 0.6673, 0.056], ["Si", 0.3337, 0.0009, 0.056], ["Si", 0.1669, 0.1678, 0.0561], ["Si", 0.3341, 0.5011, 0.0554], ["Si", 0.5, 0.834, 0.0555], ["Si", 0.5001, 0.3342, 0.056], ["Si", 0.6665, 0.6672, 0.0559], ["Si", 0.8325, 1.0, 0.0559], ["Si", 0.6663, 0.1675, 0.0559], ["Si", 0.8335, 0.5008, 0.0559], ["Si", 0.9995, 0.8331, 0.0561], ["Si", 0.0004, 0.3333, 0.0559], ["C", 0.1667, 0.5, 0.0701], ["C", 0.3333, 0.8333, 0.0701], ["C", 0.1667, 1.0, 0.0701], ["C", 0.3333, 0.3333, 0.0701], ["C", 0.5, 0.6667, 0.0701], ["C", 0.5, 0.1667, 0.0701], ["C", 0.6667, 0.5, 0.0701], ["C", 0.8333, 0.8333, 0.0701], ["C", 0.6667, 1.0, 0.0701], ["C", 0.8333, 0.3333, 0.0701], ["C", 0.0, 0.6667, 0.0701], ["C", 0.0, 0.1667, 0.0701], ["Si", 0.1667, 0.5, 0.1123], ["Si", 0.3333, 0.8333, 0.1123], ["Si", 0.1667, 1.0, 0.1123], ["Si", 0.3333, 0.3333, 0.1123], ["Si", 0.5, 0.6667, 0.1123], ["Si", 0.5, 0.1667, 0.1123], ["Si", 0.6667, 0.5, 0.1123], ["Si", 0.8333, 0.8333, 0.1123], ["Si", 0.6667, 1.0, 0.1123], ["Si", 0.8333, 0.3333, 0.1123], ["Si", 0.0, 0.6667, 0.1123], ["Si", 0.0, 0.1667, 0.1123], ["C", 0.1667, 0.6667, 0.1263], ["C", 0.3333, 0.0, 0.1263], ["C", 0.1667, 0.1667, 0.1263], ["C", 0.3333, 0.5, 0.1263], ["C", 0.5, 0.8333, 0.1263], ["C", 0.5, 0.3333, 0.1263], ["C", 0.6667, 0.6667, 0.1263], ["C", 0.8333, 0.0, 0.1263], ["C", 0.6667, 0.1667, 0.1263], ["C", 0.8333, 0.5, 0.1263], ["C", 0.0, 0.8333, 0.1263], ["C", 0.0, 0.3333, 0.1263], ["Si", 0.1667, 0.6667, 0.1684], ["Si", 0.3333, 0.0, 0.1684], ["Si", 0.1667, 0.1667, 0.1684], ["Si", 0.3333, 0.5, 0.1684], ["Si", 0.5, 0.8333, 0.1684], ["Si", 0.5, 0.3333, 0.1684], ["Si", 0.6667, 0.6667, 0.1684], ["Si", 0.8333, 0.0, 0.1684], ["Si", 0.6667, 0.1667, 0.1684], ["Si", 0.8333, 0.5, 0.1684], ["Si", 0.0, 0.8333, 0.1684], ["Si", 0.0, 0.3333, 0.1684], ["C", 1.0, 0.5, 0.1823], ["C", 0.1667, 0.8333, 0.1823], ["C", 0.0, 0.0, 0.1823], ["C", 0.1667, 0.3333, 0.1823], ["C", 0.3333, 0.6667, 0.1823], ["C", 0.3333, 0.1667, 0.1823], ["C", 0.5, 0.5, 0.1823], ["C", 0.6667, 0.8333, 0.1823], ["C", 0.5, 1.0, 0.1823], ["C", 0.6667, 0.3333, 0.1823], ["C", 0.8333, 0.6667, 0.1823], ["C", 0.8333, 0.1667, 0.1823], ["Si", 1.0, 0.5, 0.2246], ["Si", 0.1667, 0.8333, 0.2246], ["Si", 0.0, 0.0, 0.2246], ["Si", 0.1667, 0.3333, 0.2246], ["Si", 0.3333, 0.6667, 0.2246], ["Si", 0.3333, 0.1667, 0.2246], ["Si", 0.5, 0.5, 0.2246], ["Si", 0.6667, 0.8333, 0.2246], ["Si", 0.5, 1.0, 0.2246], ["Si", 0.6667, 0.3333, 0.2246], ["Si", 0.8333, 0.6667, 0.2246], ["Si", 0.8333, 0.1667, 0.2246], ["C", 0.1667, 0.6667, 0.2386], ["C", 0.3333, 0.0, 0.2386], ["C", 0.1667, 0.1667, 0.2386], ["C", 0.3333, 0.5, 0.2386], ["C", 0.5, 0.8333, 0.2386], ["C", 0.5, 0.3333, 0.2386], ["C", 0.6667, 0.6667, 0.2386], ["C", 0.8333, 0.0, 0.2386], ["C", 0.6667, 0.1667, 0.2386], ["C", 0.8333, 0.5, 0.2386], ["C", 0.0, 0.8333, 0.2386], ["C", 0.0, 0.3333, 0.2386], ["H", 0.1667, 0.6667, 0.2625], ["H", 0.3333, 0.0, 0.2625], ["H", 0.1667, 0.1667, 0.2625], ["H", 0.3333, 0.5, 0.2625], ["H", 0.5, 0.8333, 0.2625], ["H", 0.5, 0.3333, 0.2625], ["H", 0.6667, 0.6667, 0.2625], ["H", 0.8333, 0.0, 0.2625], ["H", 0.6667, 0.1667, 0.2625], ["H", 0.8333, 0.5, 0.2625], ["H", 0.0, 0.8333, 0.2625], ["H", 0.0, 0.3333, 0.2625], ["O", 0.3436, 0.6842, 0.6473], ["Zr", 0.3098, 0.8738, 0.9318], ["O", 0.8345, 0.1513, 0.6479], ["Zr", 0.5292, 0.1893, 0.6784], ["O", 0.4856, 0.3189, 0.7019], ["Zr", 0.481, 0.4938, 0.6906], ["O", 0.337, 0.5091, 0.9173], ["O", 0.1633, 0.0723, 0.7283], ["O", 0.0134, 0.1091, 0.807], ["O", 0.1869, 0.1949, 0.9033], ["O", 0.3887, 0.6706, 0.7635], ["O", 0.0415, 0.4495, 0.7599], ["Zr", 0.8436, 0.6061, 0.8057], ["O", 0.9042, 0.8918, 0.7471], ["O", 0.3243, 0.1562, 0.6494], ["O", 0.1505, 0.0455, 0.8505], ["Zr", 0.5157, 0.7037, 0.9224], ["Zr", 0.3377, 0.8158, 0.6781], ["O", 0.5016, 0.6684, 0.8175], ["O", 0.7386, 0.2425, 0.7646], ["O", 0.3338, 0.6806, 0.9611], ["O", 0.6798, 0.6477, 0.7742], ["O", 0.9995, 0.0022, 0.9651], ["O", 0.342, 0.8286, 0.8073], ["O", 0.7141, 0.6082, 0.8474], ["O", 0.2864, 0.4577, 0.7027], ["O", 0.5375, 0.718, 0.8766], ["O", 0.4571, 0.1809, 0.8545], ["Ge", 0.8432, 0.3889, 0.8968], ["O", 0.8763, 0.4813, 0.8627], ["O", 0.9822, 0.3639, 0.6996], ["O", 0.3979, 0.4085, 0.8481], ["O", 0.9549, 0.817, 0.8113], ["O", 0.8308, 0.5184, 0.9185], ["Ge", 0.5512, 0.6987, 0.7796], ["O", 0.8523, 0.6674, 0.6485], ["O", 0.1714, 0.8414, 0.9645], ["O", 0.1818, 0.3482, 0.9621], ["O", 0.6626, 0.8284, 0.9617], ["O", 0.8517, 0.5419, 0.7034], ["Ge", 0.9828, 0.0562, 0.7279], ["O", 0.6994, 0.2148, 0.9014], ["O", 0.6803, 0.8468, 0.6475], ["O", 0.6735, 0.3874, 0.8162], ["O", 0.7923, 0.9796, 0.914], ["O", 0.9955, 0.5225, 0.6483], ["Zr", 0.189, 0.6355, 0.7801], ["O", 0.0379, 0.6075, 0.8138], ["Zr", 0.0094, 0.2747, 0.7891], ["Zr", 0.6616, 0.0267, 0.7295], ["Zr", 0.3326, 0.3196, 0.9325], ["O", 0.4984, 0.0105, 0.9626], ["O", 0.1996, 0.833, 0.8564], ["Zr", 0.8206, 0.6915, 0.732], ["O", 0.3346, 0.1884, 0.9639], ["O", 0.006, 0.8784, 0.9022], ["O", 0.8333, 0.914, 0.8549], ["Ge", 0.3423, 0.5212, 0.8321], ["O", 0.0162, 0.5022, 0.9647], ["O", 0.1633, 0.3475, 0.6479], ["O", 0.9274, 0.1608, 0.7482], ["O", 0.5621, 0.0811, 0.8137], ["Ge", 0.706, 0.7422, 0.8689], ["O", 0.6397, 0.6503, 0.7127], ["O", 0.5371, 0.3962, 0.9095], ["O", 0.821, 0.1668, 0.964], ["O", 0.2815, 0.0533, 0.7911], ["O", 0.6851, 0.2002, 0.7077], ["Zr", 0.8721, 0.8703, 0.934], ["O", 0.8155, 0.6683, 0.9624], ["Ge", 0.829, 0.9975, 0.6636], ["O", 0.9839, 0.9924, 0.647], ["O", 0.3316, 0.0039, 0.6991], ["Ge", 0.5008, 0.9354, 0.788], ["Ge", 0.7095, 0.254, 0.803], ["O", 0.7058, 0.6895, 0.9102], ["Zr", 0.5596, 0.3867, 0.8609], ["O", 0.1836, 0.6836, 0.9093], ["Ge", 0.6822, 0.4947, 0.9396], ["Zr", 0.6825, 0.0655, 0.9308], ["Zr", 0.1572, 0.0119, 0.6804], ["Ge", 0.9816, 0.6518, 0.6737], ["O", 0.4944, 0.8783, 0.9159], ["O", 0.512, 0.8809, 0.7053], ["O", 0.474, 0.0037, 0.7542], ["Zr", 0.1025, 0.6258, 0.8631], ["O", 0.6531, 0.3215, 0.647], ["O", 0.1446, 0.6849, 0.6935], ["O", 0.1611, 0.7755, 0.7557], ["O", 0.869, 0.2724, 0.8175], ["O", 0.4862, 0.0041, 0.6488], ["O", 0.1685, 0.849, 0.6485], ["Ge", 0.122, 0.3476, 0.6855], ["Zr", 0.1483, 0.5026, 0.9339], ["O", 0.0086, 0.3939, 0.9016], ["O", 0.5007, 0.5049, 0.6472], ["Zr", 0.3234, 0.0054, 0.8315], ["O", 0.2445, 0.5681, 0.8554], ["O", 0.3076, 0.0216, 0.9059], ["Zr", 0.2662, 0.9819, 0.7502], ["O", 0.6632, 0.3506, 0.9634], ["O", 0.8066, 0.9852, 0.7024], ["O", 0.2102, 0.4432, 0.8027], ["O", 0.8513, 0.5552, 0.7617], ["Ge", 0.9804, 0.9681, 0.8303], ["O", 0.6405, 0.9019, 0.7758], ["Zr", 0.8716, 0.3979, 0.7308], ["O", 0.9929, 0.8197, 0.6953], ["O", 0.5207, 0.507, 0.961], ["O", 0.0656, 0.1569, 0.6917], ["Ge", 0.1622, 0.0305, 0.8905]]}, "structure_after_r2scan": {"lattice_angstrom": [[9.228, 5.328, 0.0], [-9.228, 5.328, 0.0], [0.0, 0.0, 44.847]], "sites_fractional": [["Si", 0.9972, 0.502, 0.6125], ["Si", 0.1682, 0.8346, 0.611], ["Si", 0.9976, 0.9957, 0.6092], ["Si", 0.1642, 0.3341, 0.6118], ["Si", 0.3334, 0.665, 0.6107], ["Si", 0.332, 0.164, 0.6121], ["Si", 0.4993, 0.4982, 0.6112], ["Si", 0.6657, 0.8303, 0.6103], ["Si", 0.4982, 0.998, 0.6114], ["Si", 0.6653, 0.3309, 0.611], ["Si", 0.8355, 0.6625, 0.6128], ["Si", 0.833, 0.1637, 0.6111], ["C", 0.1661, 0.6664, 0.5976], ["C", 0.3336, 0.0, 0.597], ["C", 0.1656, 0.166, 0.5982], ["C", 0.3321, 0.4979, 0.5973], ["C", 0.5002, 0.8326, 0.5971], ["C", 0.4978, 0.3306, 0.5976], ["C", 0.6682, 0.6647, 0.598], ["C", 0.8326, 0.998, 0.5963], ["C", 0.6665, 0.1639, 0.5977], ["C", 0.831, 0.4972, 0.5971], ["C", 1.0, 0.8308, 0.5971], ["C", 0.9979, 0.3338, 0.5983], ["Si", 0.1663, 0.6666, 0.5553], ["Si", 0.3334, 0.0001, 0.555], ["Si", 0.167, 0.1668, 0.5553], ["Si", 0.3329, 0.4995, 0.5552], ["Si", 0.5, 0.8334, 0.555], ["Si", 0.4993, 0.3326, 0.5553], ["Si", 0.6673, 0.6661, 0.5554], ["Si", 0.833, 0.9996, 0.5545], ["Si", 0.6667, 0.166, 0.5552], ["Si", 0.8328, 0.4995, 0.5552], ["Si", 0.9998, 0.8323, 0.555], ["Si", 0.9994, 0.3338, 0.5555], ["C", 0.1667, 0.5, 0.541], ["C", 0.3333, 0.8333, 0.541], ["C", 0.1667, 1.0, 0.541], ["C", 0.3333, 0.3333, 0.541], ["C", 0.5, 0.6667, 0.541], ["C", 0.5, 0.1667, 0.541], ["C", 0.6667, 0.5, 0.541], ["C", 0.8333, 0.8333, 0.541], ["C", 0.6667, 1.0, 0.541], ["C", 0.8333, 0.3333, 0.541], ["C", 0.0, 0.6667, 0.541], ["C", 0.0, 0.1667, 0.541], ["Si", 0.1667, 0.5, 0.4988], ["Si", 0.3333, 0.8333, 0.4988], ["Si", 0.1667, 1.0, 0.4988], ["Si", 0.3333, 0.3333, 0.4988], ["Si", 0.5, 0.6667, 0.4988], ["Si", 0.5, 0.1667, 0.4988], ["Si", 0.6667, 0.5, 0.4988], ["Si", 0.8333, 0.8333, 0.4988], ["Si", 0.6667, 1.0, 0.4988], ["Si", 0.8333, 0.3333, 0.4988], ["Si", 0.0, 0.6667, 0.4988], ["Si", 0.0, 0.1667, 0.4988], ["C", 0.1667, 0.6667, 0.4847], ["C", 0.3333, 0.0, 0.4847], ["C", 0.1667, 0.1667, 0.4847], ["C", 0.3333, 0.5, 0.4847], ["C", 0.5, 0.8333, 0.4847], ["C", 0.5, 0.3333, 0.4847], ["C", 0.6667, 0.6667, 0.4847], ["C", 0.8333, 0.0, 0.4847], ["C", 0.6667, 0.1667, 0.4847], ["C", 0.8333, 0.5, 0.4847], ["C", 0.0, 0.8333, 0.4847], ["C", 0.0, 0.3333, 0.4847], ["Si", 0.1667, 0.6667, 0.4426], ["Si", 0.3333, 0.0, 0.4426], ["Si", 0.1667, 0.1667, 0.4426], ["Si", 0.3333, 0.5, 0.4426], ["Si", 0.5, 0.8333, 0.4426], ["Si", 0.5, 0.3333, 0.4426], ["Si", 0.6667, 0.6667, 0.4426], ["Si", 0.8333, 0.0, 0.4426], ["Si", 0.6667, 0.1667, 0.4426], ["Si", 0.8333, 0.5, 0.4426], ["Si", 0.0, 0.8333, 0.4426], ["Si", 0.0, 0.3333, 0.4426], ["C", 1.0, 0.5, 0.4287], ["C", 0.1667, 0.8333, 0.4287], ["C", 0.0, 0.0, 0.4287], ["C", 0.1667, 0.3333, 0.4287], ["C", 0.3333, 0.6667, 0.4287], ["C", 0.3333, 0.1667, 0.4287], ["C", 0.5, 0.5, 0.4287], ["C", 0.6667, 0.8333, 0.4287], ["C", 0.5, 1.0, 0.4287], ["C", 0.6667, 0.3333, 0.4287], ["C", 0.8333, 0.6667, 0.4287], ["C", 0.8333, 0.1667, 0.4287], ["Si", 1.0, 0.5, 0.3865], ["Si", 0.1667, 0.8333, 0.3865], ["Si", 0.0, 0.0, 0.3865], ["Si", 0.1667, 0.3333, 0.3865], ["Si", 0.3333, 0.6667, 0.3865], ["Si", 0.3333, 0.1667, 0.3865], ["Si", 0.5, 0.5, 0.3865], ["Si", 0.6667, 0.8333, 0.3865], ["Si", 0.5, 1.0, 0.3865], ["Si", 0.6667, 0.3333, 0.3865], ["Si", 0.8333, 0.6667, 0.3865], ["Si", 0.8333, 0.1667, 0.3865], ["C", 0.1667, 0.6667, 0.3724], ["C", 0.3333, 0.0, 0.3724], ["C", 0.1667, 0.1667, 0.3724], ["C", 0.3333, 0.5, 0.3724], ["C", 0.5, 0.8333, 0.3724], ["C", 0.5, 0.3333, 0.3724], ["C", 0.6667, 0.6667, 0.3724], ["C", 0.8333, 0.0, 0.3724], ["C", 0.6667, 0.1667, 0.3724], ["C", 0.8333, 0.5, 0.3724], ["C", 0.0, 0.8333, 0.3724], ["C", 0.0, 0.3333, 0.3724], ["H", 0.1667, 0.6667, 0.3486], ["H", 0.3333, 0.0, 0.3486], ["H", 0.1667, 0.1667, 0.3486], ["H", 0.3333, 0.5, 0.3486], ["H", 0.5, 0.8333, 0.3486], ["H", 0.5, 0.3333, 0.3486], ["H", 0.6667, 0.6667, 0.3486], ["H", 0.8333, 0.0, 0.3486], ["H", 0.6667, 0.1667, 0.3486], ["H", 0.8333, 0.5, 0.3486], ["H", 0.0, 0.8333, 0.3486], ["H", 0.0, 0.3333, 0.3486], ["Si", 0.0014, 0.5004, 0.0008], ["Si", 0.1665, 0.8341, 0.0006], ["Si", 0.001, 0.0021, 0.0012], ["Si", 0.1672, 0.3327, 0.9997], ["Si", 0.3337, 0.6695, 0.999], ["Si", 0.3336, 0.1686, 0.0003], ["Si", 0.5039, 0.5018, 0.999], ["Si", 0.6656, 0.8327, 0.9991], ["Si", 0.5002, 0.0037, 0.9993], ["Si", 0.6669, 0.3375, 0.9992], ["Si", 0.8327, 0.6665, 0.0], ["Si", 0.832, 0.1673, 0.9996], ["C", 0.1681, 0.6677, 0.0142], ["C", 0.3338, 0.0019, 0.0138], ["C", 0.1673, 0.1682, 0.0144], ["C", 0.3357, 0.5022, 0.0124], ["C", 0.5004, 0.8354, 0.0129], ["C", 0.5007, 0.3357, 0.0139], ["C", 0.6667, 0.6675, 0.0137], ["C", 0.8316, 0.9999, 0.0136], ["C", 0.6663, 0.1699, 0.0132], ["C", 0.8344, 0.5015, 0.0137], ["C", 0.9991, 0.833, 0.0139], ["C", 0.0004, 0.3323, 0.0137], ["Si", 0.1672, 0.6669, 0.0561], ["Si", 0.3337, 0.0005, 0.056], ["Si", 0.1667, 0.1671, 0.0562], ["Si", 0.3341, 0.5005, 0.0555], ["Si", 0.5, 0.8336, 0.0556], ["Si", 0.5002, 0.3339, 0.0559], ["Si", 0.6664, 0.6666, 0.0559], ["Si", 0.8325, 0.9997, 0.0559], ["Si", 0.6663, 0.1674, 0.0557], ["Si", 0.8334, 0.5002, 0.056], ["Si", 0.9995, 0.8327, 0.0561], ["Si", 1.0, 0.3326, 0.0559], ["C", 0.1667, 0.5, 0.0701], ["C", 0.3333, 0.8333, 0.0701], ["C", 0.1667, 1.0, 0.0701], ["C", 0.3333, 0.3333, 0.0701], ["C", 0.5, 0.6667, 0.0701], ["C", 0.5, 0.1667, 0.0701], ["C", 0.6667, 0.5, 0.0701], ["C", 0.8333, 0.8333, 0.0701], ["C", 0.6667, 1.0, 0.0701], ["C", 0.8333, 0.3333, 0.0701], ["C", 0.0, 0.6667, 0.0701], ["C", 0.0, 0.1667, 0.0701], ["Si", 0.1667, 0.5, 0.1123], ["Si", 0.3333, 0.8333, 0.1123], ["Si", 0.1667, 1.0, 0.1123], ["Si", 0.3333, 0.3333, 0.1123], ["Si", 0.5, 0.6667, 0.1123], ["Si", 0.5, 0.1667, 0.1123], ["Si", 0.6667, 0.5, 0.1123], ["Si", 0.8333, 0.8333, 0.1123], ["Si", 0.6667, 1.0, 0.1123], ["Si", 0.8333, 0.3333, 0.1123], ["Si", 0.0, 0.6667, 0.1123], ["Si", 0.0, 0.1667, 0.1123], ["C", 0.1667, 0.6667, 0.1263], ["C", 0.3333, 0.0, 0.1263], ["C", 0.1667, 0.1667, 0.1263], ["C", 0.3333, 0.5, 0.1263], ["C", 0.5, 0.8333, 0.1263], ["C", 0.5, 0.3333, 0.1263], ["C", 0.6667, 0.6667, 0.1263], ["C", 0.8333, 0.0, 0.1263], ["C", 0.6667, 0.1667, 0.1263], ["C", 0.8333, 0.5, 0.1263], ["C", 0.0, 0.8333, 0.1263], ["C", 0.0, 0.3333, 0.1263], ["Si", 0.1667, 0.6667, 0.1684], ["Si", 0.3333, 0.0, 0.1684], ["Si", 0.1667, 0.1667, 0.1684], ["Si", 0.3333, 0.5, 0.1684], ["Si", 0.5, 0.8333, 0.1684], ["Si", 0.5, 0.3333, 0.1684], ["Si", 0.6667, 0.6667, 0.1684], ["Si", 0.8333, 0.0, 0.1684], ["Si", 0.6667, 0.1667, 0.1684], ["Si", 0.8333, 0.5, 0.1684], ["Si", 0.0, 0.8333, 0.1684], ["Si", 0.0, 0.3333, 0.1684], ["C", 1.0, 0.5, 0.1823], ["C", 0.1667, 0.8333, 0.1823], ["C", 0.0, 0.0, 0.1823], ["C", 0.1667, 0.3333, 0.1823], ["C", 0.3333, 0.6667, 0.1823], ["C", 0.3333, 0.1667, 0.1823], ["C", 0.5, 0.5, 0.1823], ["C", 0.6667, 0.8333, 0.1823], ["C", 0.5, 1.0, 0.1823], ["C", 0.6667, 0.3333, 0.1823], ["C", 0.8333, 0.6667, 0.1823], ["C", 0.8333, 0.1667, 0.1823], ["Si", 1.0, 0.5, 0.2246], ["Si", 0.1667, 0.8333, 0.2246], ["Si", 0.0, 0.0, 0.2246], ["Si", 0.1667, 0.3333, 0.2246], ["Si", 0.3333, 0.6667, 0.2246], ["Si", 0.3333, 0.1667, 0.2246], ["Si", 0.5, 0.5, 0.2246], ["Si", 0.6667, 0.8333, 0.2246], ["Si", 0.5, 1.0, 0.2246], ["Si", 0.6667, 0.3333, 0.2246], ["Si", 0.8333, 0.6667, 0.2246], ["Si", 0.8333, 0.1667, 0.2246], ["C", 0.1667, 0.6667, 0.2386], ["C", 0.3333, 0.0, 0.2386], ["C", 0.1667, 0.1667, 0.2386], ["C", 0.3333, 0.5, 0.2386], ["C", 0.5, 0.8333, 0.2386], ["C", 0.5, 0.3333, 0.2386], ["C", 0.6667, 0.6667, 0.2386], ["C", 0.8333, 0.0, 0.2386], ["C", 0.6667, 0.1667, 0.2386], ["C", 0.8333, 0.5, 0.2386], ["C", 0.0, 0.8333, 0.2386], ["C", 0.0, 0.3333, 0.2386], ["H", 0.1667, 0.6667, 0.2625], ["H", 0.3333, 0.0, 0.2625], ["H", 0.1667, 0.1667, 0.2625], ["H", 0.3333, 0.5, 0.2625], ["H", 0.5, 0.8333, 0.2625], ["H", 0.5, 0.3333, 0.2625], ["H", 0.6667, 0.6667, 0.2625], ["H", 0.8333, 0.0, 0.2625], ["H", 0.6667, 0.1667, 0.2625], ["H", 0.8333, 0.5, 0.2625], ["H", 0.0, 0.8333, 0.2625], ["H", 0.0, 0.3333, 0.2625], ["O", 0.3418, 0.6741, 0.6468], ["Zr", 0.3122, 0.8623, 0.933], ["O", 0.835, 0.1442, 0.6482], ["Zr", 0.5299, 0.1797, 0.6779], ["O", 0.4873, 0.3104, 0.7012], ["Zr", 0.4829, 0.486, 0.6903], ["O", 0.3312, 0.4952, 0.9182], ["O", 0.1573, 0.0501, 0.7286], ["O", 0.993, 0.0638, 0.8081], ["O", 0.1935, 0.1816, 0.9022], ["O", 0.3776, 0.6328, 0.762], ["O", 0.0283, 0.4105, 0.7611], ["Zr", 0.8553, 0.5577, 0.8124], ["O", 0.8994, 0.866, 0.7476], ["O", 0.3249, 0.1493, 0.6494], ["O", 0.1405, 0.0084, 0.8504], ["Zr", 0.5097, 0.6886, 0.9247], ["Zr", 0.3377, 0.8057, 0.6771], ["O", 0.4953, 0.629, 0.8164], ["O", 0.7208, 0.2073, 0.7641], ["O", 0.332, 0.6721, 0.9615], ["O", 0.6599, 0.6065, 0.7714], ["O", 0.0005, 0.0001, 0.965], ["O", 0.3334, 0.7898, 0.8063], ["O", 0.7009, 0.5644, 0.8514], ["O", 0.2857, 0.4434, 0.7029], ["O", 0.5334, 0.6925, 0.8789], ["O", 0.4433, 0.1386, 0.8547], ["Ge", 0.8427, 0.3826, 0.8951], ["O", 0.8885, 0.4719, 0.8598], ["O", 0.981, 0.3471, 0.7009], ["O", 0.3841, 0.3627, 0.8462], ["O", 0.9436, 0.7701, 0.8138], ["O", 0.8275, 0.5114, 0.9158], ["Ge", 0.54, 0.6641, 0.7782], ["O", 0.8515, 0.6593, 0.649], ["O", 0.1714, 0.8348, 0.9645], ["O", 0.1777, 0.3388, 0.9625], ["O", 0.6625, 0.8241, 0.9619], ["O", 0.8554, 0.5277, 0.7058], ["Ge", 0.9762, 0.0294, 0.7274], ["O", 0.7013, 0.2077, 0.8994], ["O", 0.678, 0.8405, 0.6472], ["O", 0.6633, 0.3469, 0.8184], ["O", 0.7947, 0.9725, 0.914], ["O", 0.9927, 0.5134, 0.6487], ["Zr", 0.182, 0.6006, 0.7783], ["O", 0.0529, 0.5746, 0.815], ["Zr", 0.0022, 0.2358, 0.7896], ["Zr", 0.6573, 0.005, 0.7291], ["Zr", 0.33, 0.3084, 0.9328], ["O", 0.4993, 0.0041, 0.9623], ["O", 0.2016, 0.8019, 0.8566], ["Zr", 0.8125, 0.6624, 0.7359], ["O", 0.3336, 0.1804, 0.9641], ["O", 0.0036, 0.8659, 0.9037], ["O", 0.8226, 0.8723, 0.8563], ["Ge", 0.3361, 0.481, 0.8304], ["O", 0.013, 0.4979, 0.9647], ["O", 0.1612, 0.3372, 0.6481], ["O", 0.918, 0.1285, 0.7491], ["O", 0.5508, 0.0431, 0.813], ["Ge", 0.6957, 0.7033, 0.8711], ["O", 0.6485, 0.6374, 0.7119], ["O", 0.5311, 0.3788, 0.9097], ["O", 0.8206, 0.1627, 0.9633], ["O", 0.2685, 0.0125, 0.7899], ["O", 0.6812, 0.18, 0.7078], ["Zr", 0.8722, 0.8633, 0.9352], ["O", 0.8181, 0.663, 0.9626], ["Ge", 0.8285, 0.9884, 0.663], ["O", 0.9836, 0.985, 0.6469], ["O", 0.3328, 0.9928, 0.699], ["Ge", 0.4891, 0.8999, 0.7866], ["Ge", 0.6964, 0.2161, 0.8026], ["O", 0.7006, 0.6682, 0.9136], ["Zr", 0.5412, 0.3434, 0.862], ["O", 0.195, 0.6717, 0.9098], ["Ge", 0.6836, 0.4958, 0.9384], ["Zr", 0.6835, 0.0575, 0.9302], ["Zr", 0.1579, 0.001, 0.6797], ["Ge", 0.9782, 0.6402, 0.6746], ["O", 0.4982, 0.8676, 0.9165], ["O", 0.512, 0.8621, 0.7041], ["O", 0.4611, 0.9683, 0.7532], ["Zr", 0.1165, 0.5976, 0.8649], ["O", 0.6532, 0.3152, 0.6473], ["O", 0.1465, 0.6746, 0.6928], ["O", 0.1478, 0.7394, 0.755], ["O", 0.859, 0.2396, 0.8166], ["O", 0.4864, 0.9967, 0.6484], ["O", 0.1718, 0.8447, 0.6481], ["Ge", 0.1209, 0.3329, 0.6858], ["Zr", 0.1451, 0.4903, 0.9355], ["O", 0.0118, 0.3952, 0.9004], ["O", 0.4996, 0.498, 0.6472], ["Zr", 0.3144, 0.9681, 0.8303], ["O", 0.2488, 0.5309, 0.8556], ["O", 0.3043, 0.001, 0.9057], ["Zr", 0.2531, 0.9464, 0.7485], ["O", 0.6656, 0.3528, 0.9627], ["O", 0.8074, 0.9682, 0.702], ["O", 0.2045, 0.4026, 0.8017], ["O", 0.8459, 0.5204, 0.7665], ["Ge", 0.9673, 0.9249, 0.8313], ["O", 0.6281, 0.8665, 0.7749], ["Zr", 0.8636, 0.3723, 0.7318], ["O", 0.9988, 0.8083, 0.6952], ["O", 0.5179, 0.5042, 0.9606], ["O", 0.067, 0.144, 0.6924], ["Ge", 0.1605, 0.0122, 0.8905]]}, "definitions": "The barrier for holes is the channel's valence edge less the insulator's, and that for electrons is the insulator's conduction edge less the channel's. By our own rule, the glass's valence edge passes over one filled level for every 20 anions, which in oxides usually puts it 0.2 to 0.7 eV under the highest, and with nitrogen can put it further. Its conduction edge passes over up to as many empty levels that are spread over fewer than ten atoms.", "run_times": ["r²SCAN and HSE06 on the channel's crystal (8 atoms): 8 s on 16 vCPUs (Intel Xeon).", "melt, quench and vibrations of the glass with PET-MAD, 6 runs (105 atoms): 1,960 to 2,184 s each on 4 vCPUs (AMD EPYC).", "r²SCAN relaxation of the glass in the DFT code, 6 runs (105 atoms): 187 to 581 s each on 16 vCPUs (AMD EPYC, Intel Xeon).", "levels of the glass in the DFT code, once with HSE06 and twice with dielectric-dependent PBE0, 6 runs (105 atoms): 316 to 490 s each on 16 vCPUs (AMD EPYC).", "melt and quench of the insulator on the channel with PET-MAD, 10 runs (279 atoms): 527 to 1,954 s each on 16 vCPUs (AMD EPYC, Intel Xeon).", "r²SCAN relaxation of the stack in the DFT code, 10 runs (375 atoms): 231 to 490 s each on 16 vCPUs (Intel Xeon)."]}